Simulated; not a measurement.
{"formula": "V12Fe3Ni", "space_group": "Pmmm", "property": "Bader charges", "method": {"name": "r²SCAN, with Bader's analysis of the density", "program": "our DFT code", "known_error": "In our tests on over 100 crystals, our DFT code's and VASP's mean charges of an element differed by 0.01 e in the median, and by about 0.3 e at most, in perchlorates, where our DFT code's match a calculation with all the electrons."}, "notes": ["A Bader charge is not an oxidation state: in a salt it's usually smaller, and in an alloy it also counts how the atoms share the space.", "Our own script averages the atoms' charges, and gives any maximum of the density on a bond between two like atoms of a non-metal or metalloid to those atoms.", "Electrons between the atoms, as in an electride, count as an atom's unless the density has a maximum there.", "The remaining notes are on the crystal's structure and ground state.", "r²SCAN puts the magnetic metals Cr, Fe and Co too low in energy beside many of their compounds, so one that has been made can seem unstable, most of all where that element is among its competing phases.", "r²SCAN can give a metal moments that are too large, or that the real one lacks, and can choose the wrong order."], "structure": {"cell": {"a": 4.64, "b": 4.642, "c": 9.275}, "sites": [["V", "2m", 0, 0.2499, 0], ["V", "2n", 0, 0.2476, 0.5], ["V", "2s", 0.5, 0, 0.1259], ["V", "2s", 0.5, 0, 0.3748], ["V", "4x", 0.2491, 0.5, 0.2487], ["Fe", "1f", 0.5, 0.5, 0], ["Fe", "2q", 0, 0, 0.2515], ["Ni", "1h", 0.5, 0.5, 0.5]], "relaxed_in": "r²SCAN", "starting_structure": "a guess, made by putting other elements into another crystal's structure, and relaxing or resizing it with learned potentials"}, "values": {"mean_charges_e": {"V": 0.49, "Fe": -1.47, "Ni": -1.54}, "mean_basin_volumes_Å3": {"V": 11.3, "Fe": 16.2, "Ni": 16.0}}, "ground_state": {"method": "r²SCAN", "program": "our DFT code", "energy_above_hull_meV_per_atom": 5, "magnetic_order": "ferrimagnetic"}, "run_times": {"this_property": ["Our DFT code, r²SCAN single point with Bader charges (16 atoms, 448 k-points, spin-polarised): 65 s on 16 vCPUs (AMD EPYC)."]}}